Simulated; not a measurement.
{"formula": "NaTlAg2Cl6", "space_group": "R3", "property": "electric field gradients and quadrupole couplings", "method": {"name": "r²SCAN+rVV10", "program": "dft", "known_error": "In our tests on 74 crystals, 83 quadrupole couplings of various elements lay typically 10% from the measured ones, and within 25% four times in five, though small ones can be far off."}, "notes": ["The gradients are for atoms at rest. Vzz is the tensor's principal value of largest size. A coupling is the size of eQVzz/h, for the isotope's tabulated quadrupole moment Q (Stone, IAEA, INDC(NDS)-0833, 2021). A site's number counts its element's sites in the structure's order.", "Spin–orbit coupling is left out, which can move the gradients at and beside Tl. In our tests it moved some heavy elements' by next to nothing, and Bi's in Bi₂Se₃ by over half.", "We haven't compared a gradient at Tl with measurement, so the known error doesn't cover it.", "The remaining notes are on the crystal's structure and ground state.", "r²SCAN+rVV10 puts Cu's and Ag's filled d levels too high, so such a compound's gap is typically 1 to 2 eV too narrow, and can close."], "caution": "Some of these results are doubtful; see the notes after them.", "values": {"sites": {"Na": {"Vzz_1e21_V_per_m2": 0.13, "asymmetry": 0.0, "isotope": "23Na", "quadrupole_coupling_size_MHz": 0.327, "highest_NQR_line_MHz": 0.164}, "Tl": {"Vzz_1e21_V_per_m2": 0.59, "asymmetry": 0.0}, "Ag1": {"Vzz_1e21_V_per_m2": 1.62, "asymmetry": 0.0}, "Ag2": {"Vzz_1e21_V_per_m2": 2.88, "asymmetry": 0.0}, "Cl1": {"Vzz_1e21_V_per_m2": 9.59, "asymmetry": 0.83, "Vzz_axis": "towards a neighbouring Tl", "isotope": "35Cl", "quadrupole_coupling_size_MHz": 18.9, "highest_NQR_line_MHz": 10.5}, "Cl2": {"Vzz_1e21_V_per_m2": 13.1, "asymmetry": 0.54, "Vzz_axis": "towards a neighbouring Tl", "isotope": "35Cl", "quadrupole_coupling_size_MHz": 25.9, "highest_NQR_line_MHz": 13.6}}}, "structure": {"cell": {"a": 6.808, "c": 18.17}, "sites": [["Na", "3a", 0, 0, 0], ["Tl", "3a", 0, 0, 0.4929], ["Ag", "3a", 0, 0, 0.2913], ["Ag", "3a", 0, 0, 0.7999], ["Cl", "9b", 0.0019, 0.6987, 0.403], ["Cl", "9b", 0.0243, 0.3362, 0.5681]], "relaxed_in": "r²SCAN+rVV10", "starting_structure": "a calculated one from the Alexandria database"}, "ground_state": {"method": "r²SCAN+rVV10", "program": "dft", "energy_above_hull_meV_per_atom": 8, "magnetic_order": "none"}, "notes_on_the_results": {"notes": ["By Löwdin's projections, Cl1's p orbital along the axis of Vzz holds 1.71 electrons, and the two across it 1.90 each on average; Cl2's p orbital along the axis of Vzz holds 1.68 electrons, and the two across it 1.91 each on average. These counts move charge from anions to cations, so they compare only between sites with like neighbours, and to about 0.03 electron. In our tests such counts followed large changes of a gradient, but not always those of about 10%.", "Where the asymmetry is near 1, Vzz's sign and axis say little."]}, "run_times": {"this_property": ["r²SCAN+rVV10 single point with electric field gradients (10 atoms, 196 k-points): 13 s on 4 vCPUs (AMD EPYC).", "r²SCAN+rVV10 single point (10 atoms, 196 k-points): 38 s on 4 vCPUs (Intel Xeon).", "Together these used 3.4 vCPU-minutes."]}}